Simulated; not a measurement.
{"formula": "Tb2Ni2In", "space_group": "Cmmm", "property": "surface energy and work function", "of": {"face": "(0 0 1)", "termination": "half a plane of Tb, with Ni2In at 1.84 Å beneath it as cut"}, "method": {"name": "r²SCAN on a slab", "program": "our DFT code", "known_error": "In our r²SCAN tests, work functions were 0.2 eV too low on average and up to 0.7 (37 faces of 16 crystals), and five elements' mean surface energies within 21% of measurement; compounds' are untested."}, "notes": ["The slab has no spin, so any moment that Ni would take up at the face is left out.", "The surface stress is rough: in our test on one face of a metal, it went from 0.8 to 1.9 N/m with the mesh and the thickness.", "The cut leaves half of one plane on each side, and a face that ends in a whole plane can have very different values.", "The cut breaks 21.8 Tb–Ni (2.82 to 2.95 Å), 14.5 Tb–In (3.31 Å), 7.3 Tb–Tb (3.69 Å) and 3.6 In–In (3.69 Å) bonds per nm², for the two new faces together.", "The slab is bare and stoichiometric. A learned potential (PET-OMat) chose its cut and starting positions, from which r²SCAN relaxed it. A reconstruction may have been missed, and no other thickness was tried.", "The remaining notes are on the crystal's structure and ground state.", "Tb is calculated as trivalent, with its 4f electrons held in the core, so their moment and levels are left out. Its PAW file is pslibrary's, regenerated with an added f projector that was set by agreement with VASP."], "values": {"surface_energy_J_per_m2": 1.54, "work_function_eV": 3.05, "tensile_surface_stress_averaged_over_directions_N_per_m": 0.9, "outer_atoms_move_out_from_slab_middle_A": {"Tb": -0.22}}, "structure": {"cell": {"a": 3.866, "b": 14.235, "c": 3.689}, "sites": [["Tb", "4i", 0, 0.1377, 0], ["Ni", "4j", 0, 0.2998, 0.5], ["In", "2c", 0.5, 0, 0.5]], "relaxed_in": "r²SCAN", "starting_structure": "a calculated one from the Materials Project", "slab": {"atoms": 40, "thickness_A": 14.8, "surface_cell": {"a": 3.87, "b": 14.24, "gamma": 90.0}}}, "ground_state": {"method": "r²SCAN", "program": "our DFT code", "energy_above_hull_meV_per_atom": 0, "magnetic_order_without_4f_moments": "none"}, "notes_on_the_results": {"notes": ["Another cut of this face gives 1.51 J/m², as the mean of its two sides."]}, "run_times": {"this_property": ["The learned potential PET-OMat, first guess at the structure, which DFT may not use (5 atoms): 11 s on 4 vCPUs (AMD EPYC).", "The learned potential PET-OMat, screening and relaxations of candidate slabs, 3 runs (at most 112 atoms): from 29 s (1 face) to 2.5 min (12 faces) on 16 vCPUs, summing to 3.6 min.", "Our DFT code, r²SCAN relaxation in a fixed cell, 2 runs (cell with vacuum): 1.9 min (20 atoms, 50 k-points, 4 steps) and 2.7 min (10 atoms, 100 k-points, 5 steps) on 4 vCPUs.", "Our DFT code, r²SCAN relaxation in a fixed cell, 4 runs (cell with vacuum, 5 steps): from 44 s (20 atoms, 50 k-points) to 70 s (40 atoms, 30 k-points) on 16 vCPUs, summing to 3.6 min.", "Our DFT code, r²SCAN single point, 5 runs: from 51 s (5 atoms, 2,100 k-points) to 4.5 min (10 atoms, 210 k-points, cell with vacuum) on 4 vCPUs, summing to 10 min.", "Our DFT code, r²SCAN single point (10 atoms, 1,050 k-points): 4 s on one H100 GPU.", "Our DFT code, r²SCAN single point, 6 runs: from 17 s (10 atoms, 1,008 k-points) to 2.1 min (40 atoms, 60 k-points, cell with vacuum) on 16 vCPUs, summing to 6.7 min.", "Together these used 4.7 vCPU-hours and 4 s of an H100.", "These runs were for 6 cuts of its faces together."]}}